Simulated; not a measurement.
{"formula": "Sr2O(CN2)", "space_group": "R-3m", "property": "point defect", "of": {"defect": "Y on Sr's site"}, "method": {"name": "r²SCAN supercell at one k-point, searched from several starting structures in PBEsol, corrected for its size, and set against HSE06's band edges", "program": "VASP 6.6.1, with our DFT code for the band edges and the permittivity, and pydefect 0.10.1 for the correction"}, "notes": ["Charges from +1 to −1 were calculated, in a supercell of 48 atoms whose images lie 9.9 Å apart. There, at one mean-value k-point, away from Γ, VASP relaxed eleven defect structures with PBEsol, and then, with r²SCAN, the best at each charge that the defect held. A relaxation stops, often at its first step in the second functional, once it is predicted to gain under 4 meV more in the first or 8 meV in the second, and that gain is counted. One that runs out of steps may have up to 50 meV left. The size correction (after Kumagai and Oba) uses a static permittivity of 10.6 to 11.8 by axis.", "This Y has its usual valence at a charge of +1, so at −1 the last electrons may be trapped on the host's atoms beside it. Only the nearest neighbours are listed, so longer bonds may be left out. Where Y has a partly filled d shell, its levels are less sure, since r²SCAN misplaces such a shell. HSE06 often makes so wide a gap too narrow, by a few tenths of an eV or, in the widest, by over 2 eV, so levels may lie further from one edge or both than is given, and one just inside the true gap may be missed. The edges' error also passes into the formation energies of charged states, and of those with a shallow or localised carrier.", "The remaining notes are on the crystal's structure and ground state.", "The gap in r²SCAN is typically 20 to 30% too narrow, by our tests."], "caution": "Some of these results are doubtful; see the notes after them.", "structure": {"cell": {"a": 3.806, "c": 24.217}, "sites": [["Sr", "6c", 0, 0, 0.2268], ["C", "3a", 0, 0, 0], ["O", "3b", 0, 0, 0.5], ["N", "6c", 0, 0, 0.0507]], "relaxed_in": "r²SCAN", "starting_structure": "a calculated one, made by putting other elements into a structure from the Materials Project or the Crystallography Open Database and relaxing it with the learned potential PET-OMat"}, "values": {"host_band_gap_eV": 4.91, "stable_charges": [1, -1], "further_charges_may_be_stable": true, "transition_levels": [{"charges": "+1/-1", "above_valence_band_eV": 4.61, "below_conduction_band_eV": 0.3}], "formation_energy_with_fermi_level_at_valence_band_top_eV": {"+1": -2.52, "-1": 6.7}, "formation_energy_with_fermi_level_in_mid_gap_eV": -0.07, "growth_for_these_energies": {"favours_the_defect": "most", "chemical_potentials_from_elements_at_0_K_eV": {"Y": -2.54, "Sr": -1.16}, "in_equilibrium_with": ["the phases into which the crystal would decompose, in its place", "elemental C", "solid SrO from the Materials Project", "solid SrCN₂ from the Materials Project", "solid YN from the Materials Project", "solid SrY₂O₄ from the Materials Project"]}}, "ground_state": {"method": "r²SCAN", "program": "our DFT code", "energy_above_hull_meV_per_atom": 27, "magnetic_order": "none"}, "notes_on_the_results": {"notes": ["Aligned by the mean electrostatic potential, HSE06's valence-band top lies 0.56 eV below r²SCAN's, and its conduction-band bottom 0.32 eV above r²SCAN's, whose gap is 4.03 eV with the supercell's settings. Unless it is said below, a deep level stays put while those edges move, so its depth changes by that edge's shift.", "The level (+1/−1) is where those two charges cross, but the charge 0 may be stable between them, since the search for a trapped electron found only one that has at most a quarter of its orbital on any one atom, and whose depth this method can't give. Such a carrier can still be a small polaron that one atom shares with its neighbours. By r²SCAN or r²SCAN+rVV10, with the self-interaction taken out, most that we examined had over two thirds of their orbital on seven atoms. The charge of −1 may not be stable at all, since the state at a charge of 0 may lie lower.", "At a charge of +1, it has 3 O at 2.31 Å and 3 N at 2.43 Å, where Sr had 3 N at 2.58 Å and 3 O at 2.64 Å. At a charge of −1, it has 3 N at 2.24 to 2.44 Å, 1 C at 2.45 Å and 2 O at 2.50 Å, where Sr had 3 N at 2.58 Å and 3 O at 2.64 Å (of which 1 O is now 3.31 Å away), and lies 0.5 Å off the site.", "These energies put the crystal 27 meV per atom above its competing phases of other formulas, which is within the functional's error, so it is taken as level with them, which narrows the chemical potentials' range or fixes them.", "These further numbers aren't settled. At a charge of 0 the search for a trapped electron found one that is bound by 0.56 eV, but only 19% of it lies on its leading atom. The distortion that traps the electron costs 0.93 eV, so that its light would peak at 3.42 eV.", "N₂ and O₂ are taken as no richer than at 1000 K and 1 bar, and all else is at 0 K. With the Fermi level less than 2.52 eV above the valence-band top its energy is below zero, so it would form until it had pushed the Fermi level back."], "on_the_method": {"known_error": "Twenty donors' levels were 0.15 eV from measured ones on average, but the seven deeper than 0.1 eV were 0.4 off and the worst 1.4; formation energies were 0.5 eV off for Schottky and Frenkel pairs, nearly all in halides, and a like calculation of neutral oxygen vacancies was 0.8 eV off."}}, "run_times": {"this_property": ["Our DFT code, r²SCAN single point (6 atoms, 100 k-points): 4 s on 4 vCPUs (AMD EPYC).", "Our DFT code, HSE06 single point with band energies (6 atoms, 50 k-points, bands at 2 k-points): 16 s on 16 vCPUs (AMD EPYC).", "Our DFT code, r²SCAN single point with band energies (6 atoms, 256 k-points, bands at 4 k-points): 6 s on 4 vCPUs (AMD EPYC).", "Our DFT code, r²SCAN DFPT Γ-point phonons, permittivity and Born charges with their ground state (6 atoms, 100 k-points, further k-points of its own for the field's response): 22 s on 4 vCPUs (AMD EPYC).", "pydefect, finite-size charge corrections, 18 runs: 2 to 4 s each on 4 vCPUs, summing to 44 s.", "Its runs, timed or not, include those on the perfect crystal, and any on an element, but not those behind its hull of competing phases."]}}